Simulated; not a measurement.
{"material": "amorphous Zr₄₁Si₂₆Al₂₃Hf₁₀ oxide", "family": "amorphous high-κ oxides", "design": {"base": "Zr", "second": "Hf", "second_percent": 10, "third": "Al", "third_percent": 23, "fourth": "Si", "fourth_percent": 26, "nitrogen": 0}, "nominal_atomic_percent": {"Al": 7.97, "Hf": 3.47, "O": 65.34, "Si": 9.01, "Zr": 14.21}, "method": "One cell of this glass, which learned potentials quenched from the melt and DFT then relaxed. One cell's values scatter about the glass's. Springs kept the hot anions from pairing. So fast a quench leaves more disorder than a real glass has, and the composition may really crystallise or unmix. VASP then calculated the cells in r²SCAN+rVV10 at one k-point, without spin. A cell counts as relaxed if no force is over 0.15 eV/Å. A learned potential proposes how the ions follow a strain or a field, and directions in which it slides are pinned. That can leave one cell's modulus a fifth too high. The moduli are Voigt's averages, an upper bound. Neighbours are counted within 1.32 times the cation's usual distance to its three nearest anions, and their means are over the cations. The mean bond length averages each kind of bond's median. The formation energy is from the elements' crystals and molecules, whose runs had their own cutoff and k-meshes, with no correction. The electrons' responses are plain r²SCAN's. The spectrum is of independent electrons on a finer mesh, with the empty bands raised by HSE06's shift. Tauc's line is fitted where α is 30,000 to 200,000 per cm, and no gap is given where it ends well below the cells' lowest transitions. The index is at 633 nm, from ε∞ in a finite field, with that spectrum's dispersion.", "check_against_measurements": {"summary": "Against measurements on dense films and bulk glasses of oxides and oxynitrides, this method's mean error, and its root-mean-square error in a change, were: density 1% low and 5% (45 cases); Young's modulus 18% low and 21% (29 cases); index 1% high and 3% (34 cases); dielectric constant κ 3% low and 37% (76 cases); Tauc gap 13% low and 23% (31 cases, and 1 with no value). Over amorphous materials of all sorts, they were 1% high and 2% for 50 bond lengths, and 1% high and 13% for 53 coordination numbers. No formation energy or thermal conductivity was compared.", "properties": {"density": {"bar": "met", "least_change_taken_as_resolved": "12%"}, "Young's modulus": {"bar": "missed, with an error in a change of 21% (23% among films), against a bar of 11% and 64% for predicting no change", "least_change_taken_as_resolved": "26%"}, "refractive index": {"bar": "missed, with an error in a change of 4.1% among films, against a bar of 3.5% and 19% for predicting no change", "least_change_taken_as_resolved": "7%"}, "dielectric constant κ": {"bar": "missed, with an error in a change of 37% (45% among films), against a bar of 15% and 90% for predicting no change", "least_change_taken_as_resolved": "57%"}, "Tauc gap": {"bar": "missed, with an error in a change of 23%, against a bar of 9% and 39% for predicting no change", "least_change_taken_as_resolved": "26%"}, "mean bond length": {"bar": "missed, with an error in a change of 2.7% among films, against a bar of 2% and 22% for predicting no change", "least_change_taken_as_resolved": "4%"}, "mean coordination number": {"bar": "missed, with an error in a change of 13% (15% among films), against a bar of 10% and 69% for predicting no change", "least_change_taken_as_resolved": "17%"}}}, "known_limit": "In the comparison with measurements, five of nine films with much La or Zr had a calculated κ of 1.6 to 1.8 times the measured one, though two of LaLuO₃ had a third too little. So a rise in κ that comes from adding either may not be real.", "atoms_in_the_cell": {"Al": 8, "Hf": 3, "O": 64, "Si": 9, "Zr": 14}, "density_g_per_cm3": 4.521, "youngs_modulus_gpa": 109.743, "mean_coordination": 5.235, "mean_bond_length_angstrom": 1.958, "formation_energy_ev_per_atom": -3.349, "static_dielectric_constant": 13.131, "refractive_index": 1.894, "tauc_gap_ev": 5.602, "bulk_modulus_gpa": 95.055, "shear_modulus_gpa": 41.964, "electronic_dielectric_constant": 3.499, "hse06_gap_between_levels_at_gamma_ev": 5.551, "failures": [], "structure_from_the_learned_potential": {"cubic_cell_side_angstrom": 10.684, "positions_angstrom": {"Al": [[2.638, 5.795, 1.575], [7.71, 9.922, 7.422], [8.96, 6.596, 3.496], [8.54, 7.156, 0.722], [4.703, 5.237, 4.656], [6.896, 5.452, 6.835], [0.848, 1.087, 6.754], [6.526, 7.775, 5.109]], "Hf": [[9.611, 1.334, 9.641], [3.718, 8.256, 3.317], [1.448, 6.002, 4.552]], "O": [[9.588, 7.03, 9.898], [5.618, 4.829, 3.27], [5.746, 8.391, 3.629], [0.365, 4.636, 5.514], [8.746, 4.89, 3.537], [0.465, 1.69, 0.287], [6.396, 3.833, 6.992], [4.49, 1.659, 1.328], [9.269, 8.935, 6.922], [1.318, 7.595, 8.443], [2.193, 4.776, 8.274], [7.681, 5.695, 0.159], [8.563, 5.64, 6.376], [3.512, 6.48, 4.333], [6.424, 0.17, 2.604], [6.477, 6.346, 8.239], [7.824, 9.042, 8.958], [6.119, 3.611, 0.989], [3.823, 6.907, 8.405], [5.917, 6.214, 5.575], [0.61, 2.284, 8.116], [2.12, 1.808, 5.843], [4.917, 5.388, 10.198], [7.195, 0.964, 5.65], [8.483, 3.111, 9.129], [8.16, 7.949, 4.428], [4.063, 1.424, 4.084], [10.298, 0.574, 5.572], [5.918, 10.442, 10.515], [7.821, 8.824, 0.727], [3.374, 10.085, 2.376], [4.165, 6.729, 1.795], [2.1, 1.557, 2.16], [8.33, 1.042, 0.355], [7.858, 2.475, 2.854], [8.972, 10.258, 3.64], [9.005, 3.023, 6.079], [10.543, 10.163, 9.85], [10.417, 7.066, 4.481], [2.977, 10.183, 10.149], [6.176, 0.229, 7.83], [1.294, 9.044, 5.07], [0.594, 9.203, 1.465], [2.199, 6.706, 6.411], [1.521, 4.934, 2.794], [3.283, 2.154, 9.397], [3.652, 3.941, 5.18], [10.334, 2.734, 3.182], [7.501, 6.939, 2.27], [10.284, 4.673, 7.93], [9.899, 7.102, 1.936], [9.54, 3.976, 1.161], [1.795, 7.477, 2.905], [3.869, 10.112, 7.473], [8.676, 0.71, 7.969], [5.867, 2.168, 9.484], [1.504, 6.709, 0.561], [3.874, 9.218, 5.15], [2.86, 4.137, 0.9], [6.579, 9.054, 6.269], [1.076, 10.168, 7.5], [0.519, 4.073, 10.124], [4.659, 1.828, 6.509], [5.676, 7.904, 10.117]], "Si": [[0.891, 3.824, 8.565], [2.338, 6.375, 7.988], [6.764, 9.126, 10.17], [9.683, 4.488, 6.337], [9.037, 3.595, 2.668], [3.555, 2.363, 5.432], [5.245, 6.627, 9.192], [3.608, 1.015, 2.55], [0.76, 7.63, 1.643]], "Zr": [[0.994, 3.253, 1.543], [2.402, 8.923, 6.697], [6.653, 1.614, 1.195], [1.552, 0.002, 0.618], [8.81, 1.523, 4.628], [10.22, 8.601, 8.732], [5.205, 10.626, 5.935], [9.198, 4.792, 9.92], [4.42, 0.513, 9.148], [7.439, 9.231, 2.745], [4.409, 3.381, 10.458], [10.023, 9.121, 5.056], [7.052, 2.181, 7.705], [5.981, 5.611, 1.575]]}}, "structure_relaxed_by_dft": {"cubic_cell_side_angstrom": 10.668, "positions_angstrom": {"Al": [[2.637, 5.783, 1.594], [7.705, 9.91, 7.404], [8.931, 6.591, 3.485], [8.518, 7.146, 0.716], [4.697, 5.235, 4.657], [6.89, 5.453, 6.828], [0.842, 1.066, 6.746], [6.509, 7.775, 5.092]], "Hf": [[9.614, 1.335, 9.63], [3.698, 8.255, 3.308], [1.448, 6.005, 4.549]], "O": [[9.567, 7.027, 9.883], [5.609, 4.822, 3.272], [5.729, 8.384, 3.614], [0.368, 4.632, 5.499], [8.701, 4.886, 3.539], [0.473, 1.676, 0.304], [6.381, 3.841, 6.996], [4.463, 1.67, 1.331], [9.253, 8.93, 6.886], [1.296, 7.559, 8.441], [2.22, 4.753, 8.283], [7.663, 5.683, 0.16], [8.56, 5.63, 6.382], [3.511, 6.481, 4.327], [6.383, 0.176, 2.602], [6.466, 6.365, 8.217], [7.814, 9.032, 8.938], [6.107, 3.612, 0.98], [3.815, 6.923, 8.394], [5.914, 6.214, 5.565], [0.605, 2.255, 8.112], [2.111, 1.812, 5.848], [4.904, 5.388, 10.176], [7.181, 0.972, 5.624], [8.474, 3.107, 9.122], [8.144, 7.954, 4.415], [4.061, 1.425, 4.1], [10.297, 0.564, 5.547], [5.899, 10.436, 10.492], [7.813, 8.822, 0.724], [3.346, 10.083, 2.367], [4.161, 6.724, 1.791], [2.082, 1.571, 2.197], [8.318, 1.033, 0.351], [7.831, 2.467, 2.835], [8.968, 10.252, 3.618], [8.995, 3.008, 6.092], [10.541, 10.151, 9.828], [10.39, 7.054, 4.46], [2.974, 10.162, 10.126], [6.181, 0.237, 7.811], [1.335, 8.977, 5.026], [0.575, 9.167, 1.455], [2.204, 6.669, 6.412], [1.524, 4.913, 2.81], [3.255, 2.158, 9.374], [3.645, 3.946, 5.192], [10.297, 2.736, 3.193], [7.478, 6.943, 2.27], [10.296, 4.652, 7.923], [9.877, 7.059, 1.924], [9.524, 3.98, 1.161], [1.793, 7.44, 2.874], [3.877, 10.084, 7.451], [8.678, 0.705, 7.954], [5.853, 2.161, 9.486], [1.499, 6.661, 0.545], [3.888, 9.206, 5.135], [2.857, 4.129, 0.913], [6.572, 9.054, 6.249], [1.077, 10.119, 7.463], [0.527, 4.046, 10.117], [4.646, 1.829, 6.536], [5.669, 7.899, 10.116]], "Si": [[0.919, 3.795, 8.562], [2.333, 6.357, 7.995], [6.757, 9.125, 10.154], [9.68, 4.472, 6.337], [9.002, 3.598, 2.661], [3.55, 2.369, 5.453], [5.235, 6.631, 9.179], [3.595, 1.03, 2.561], [0.747, 7.593, 1.617]], "Zr": [[0.995, 3.249, 1.549], [2.429, 8.886, 6.669], [6.632, 1.615, 1.177], [1.561, 10.657, 0.638], [8.805, 1.525, 4.606], [10.199, 8.596, 8.703], [5.215, 10.628, 5.904], [9.192, 4.794, 9.903], [4.403, 0.516, 9.111], [7.422, 9.233, 2.735], [4.39, 3.381, 10.438], [10.029, 9.106, 5.028], [7.056, 2.189, 7.704], [5.967, 5.608, 1.573]]}}, "run_times": ["melt and quench on the learned potential PET-MAD-S 1.6 (with VASP's single points, to correct its pressure), 6 runs (98 to 101 atoms): 3,612 to 5,515 s each on 4 vCPUs (AMD EPYC, Intel Xeon).", "r²SCAN+rVV10 relaxation in VASP, 6 runs (98 to 101 atoms): 318 to 1,046 s each on 16 vCPUs (AMD EPYC, Intel Xeon).", "r²SCAN response to a field in VASP, 4 runs (98 to 101 atoms): 910 to 2,327 s each on 16 vCPUs (AMD EPYC, Intel Xeon).", "r²SCAN+rVV10 force constants in VASP, 4 runs (98 to 101 atoms): 573 to 801 s each on 16 vCPUs (AMD EPYC, Intel Xeon).", "r²SCAN+rVV10 elastic constants in VASP, 5 runs (98 to 101 atoms): 697 to 1,769 s each on 16 vCPUs (AMD EPYC).", "HSE06 levels in VASP, 4 runs (98 to 101 atoms): 172 to 358 s each on 16 vCPUs (AMD EPYC).", "r²SCAN optical spectrum in VASP, 4 runs (98 to 101 atoms): 626 to 1,014 s each on 16 vCPUs (AMD EPYC).", "r²SCAN+rVV10 elastic constants in VASP, with no result: 1,217 s on 16 vCPUs (Intel Xeon)."]}